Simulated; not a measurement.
{"property": "binding of a point defect to a dislocation", "host": "SiC", "host_structure": "4H", "dislocation": "basal 30° Shockley partial", "burgers_vector": "1/3⟨1-100⟩, 1.78 Å long", "line": "⟨11-20⟩", "glide_plane": "(0001)", "core": "Si core", "form": "glide set, with its core atoms paired along the line", "defect": "Ga in place of Si", "series": ["Substitutes for Si, and its vacancy, at the basal 30° Shockley partial (Si core) in 4H-SiC, by defect", "Ga in place of Si at the dislocations of 4H-SiC, by dislocation"], "definition": "The defect's energy in the perfect crystal less that at its best place found at the core, each over the same cell without it, so that a positive value means attraction. The defect is defined by the atoms added and removed, and may take any shape. The main value has the Fermi level at the middle of each method's own gap, and on each side the charge that HSE06 makes stable there, among those found. The cores' own bands keep their filling.", "cell": "A periodic cell of 896 atoms, 12.3 Å long along the line, has two straight dislocations of opposite sign, joined by a ribbon of single Shockley stacking fault. Each lies 17 Å from the nearest other, and the cell was strained to cancel its mean stress, except along the line. The two cores are chemically unlike. One dislocation takes the defect.", "method": "Plane-wave PAW DFT in our DFT code, at 0 K, with no vibrations or spin–orbit coupling. Every run has a cutoff of 330 eV (the middle of its fade, and below the program's default for many elements) and Gaussian smearing of 0.01 eV. r²SCAN relaxed the structures, at its own lattice. The values in HSE06 and a dielectric-dependent r²SCAN hybrid (15.1% exact exchange, which is 1/ε∞ in r²SCAN) are single points on those. Each supercell's energy follows our DFT code's search for lower electronic states, magnetic ones included. The reference is a perfect supercell of 896 atoms with the same length along the line. Forces are under 0.02 eV/Å, at the k-point (¼, ¼, ¼). Charged cells have Kumagai and Oba's correction, with r²SCAN's static permittivity (a mean of 10.0), and the two cells are aligned by the potential at the atoms farthest from the cores. A charge counts only where our own test finds its carriers bound to the defect, and not spread through the cell or along a core. A carrier that only a hybrid's own relaxation would trap is missed.", "search": "At the core the learned potential PET-MAD made 62 relaxations, from unlike sites and from random leaps. At each charge of the main search another learned potential relaxed 40 starts. DFT relaxed 18 structures: the lowest of those and some sites picked for their strain or bonding, and at other charges its own lowest and some with a bond opened. The perfect crystal was searched likewise, with 6 in DFT.", "known_errors": "This kind of calculation missed its small check against measurements. In Si, r²SCAN binds neutral O 44% and neutral B 90% more strongly than measured, and neutral Au 53% more weakly, though measurements average over sites. A weaker check of sites, mostly against images of nitride alloys, passed with 9 of 10: in eight cases in GaN, AlN and diamond (four from one experiment) r²SCAN puts the solute on the observed side of the core, as its size alone would, and in GaN it picks the dislocation that gathers more Al, but not the one that gathers more Mg. Binding energies in other hosts, and the charge levels, are unchecked. In 15 repeats, a cell with 1.8 times the atoms changed r²SCAN's binding by 0.025 eV (3%) on average, and by up to 0.08 eV (20%) for a charged dopant in GaAs. In 5, a longer line changed it by 0.016 eV (1%) on average. In 29 random cases, two searches from different seeds, one twice as wide and neither with exchanges of atoms, gave main values within 0.05 eV in 25. For a vacancy and an interstitial in SiC they differed by 0.6 and 0.7 eV (19 and 66%). In 6 cases the energy at some charge differed by over 0.1 eV, so the other charges and the levels are less sure. On 67 bindings in 14 semiconductors, r²SCAN in VASP differed by 0.024 eV (2%) on average, and at most by 0.18 eV (43%), for Cu in InP. That leaves out five in which VASP ended in another spin state, and those in which it gave no value. In 58 tests of r²SCAN, PBEsol and RPBE on small cells, these settings gave forces within 0.5% of those at 600 eV with the default cores.", "charge": {"at_the_core": -1, "in_the_perfect_crystal": -1}, "binding_energy_eV": {"r²SCAN": 0.31, "HSE06": 0.32, "dielectric-dependent r²SCAN hybrid": 0.32}, "agreement": "All find attraction. They span 0.01 eV, or 3% of their mean size.", "by_charge": {"+3": {"r²SCAN at the core": "leaves holes in a band", "r²SCAN in the perfect crystal": "not calculated"}, "+1": {"r²SCAN at the core": "3 C at 1.90–1.92 Å, 0.0 μB", "r²SCAN in the perfect crystal": "leaves holes in a band"}, "0": {"r²SCAN at the core": "3 C at 1.93 Å, 1.0 μB", "r²SCAN in the perfect crystal": "4 C at 1.99–2.01 Å, 1.0 μB", "binding_eV": {"r²SCAN": 1.23, "HSE06": 1.52}}, "−1": {"r²SCAN at the core": "4 C at 2.02–2.06 Å, 0.0 μB", "r²SCAN in the perfect crystal": "4 C at 2.00 Å, 0.0 μB", "binding_eV": {"r²SCAN": 0.31, "HSE06": 0.32}}}, "charge_levels": {"about": "Transitions between the charges that count, in eV above the perfect crystal's valence edge, so with no shallow, hydrogen-like ones. HSE06 has only the charges that r²SCAN makes stable, or nearly so, in or near its gap, at the core or in the crystal. The core's are given only within the window in which the clean core stays neutral, as judged by the clean array's bands and by opening a bond to trap two carriers.", "r²SCAN": {"crystal's_gap": 2.61, "in_the_perfect_crystal": {"0/−1": 0.13}, "window": [0.44, 2.44], "at_the_core": {"+1/−1": 1.12}, "binding_eV_with_the_Fermi_level_at_the_window's_ends": [1.67, 0.31]}, "HSE06": {"crystal's_gap": 3.14, "in_the_perfect_crystal": {"0/−1": 0.17}, "window": [0.72, 2.96], "at_the_core": {"+1/−1": 1.48}, "binding_eV_with_the_Fermi_level_at_the_window's_ends": [1.85, 0.32]}}, "by_place": {"about": "r²SCAN's binding at each unlike place that it relaxed, with the charge −1 there and in the perfect crystal. The crystal has hexagonal and cubic sites, and the reference is the lower, so a place of the other sort includes their difference.", "columns": ["x from the core's middle (Å)", "y", "the clean site's volume (% over the crystal's)", "nearest atoms", "binding (eV)"], "rows": [[1.5, -2.2, 4.3, "4 C at 2.02–2.06 Å", 0.31], [1.5, -2.3, 3.8, "4 C at 2.01–2.07 Å", 0.3], [11.6, 7.8, -0.7, "4 C at 2.00 Å", -0.01, "between the dislocations"], [0.1, 0.4, 11.6, "3 C + 1 Si at 1.95–2.40 Å", -0.17], [0.9, 2.9, -4.7, "4 C at 1.96–2.00 Å", -0.28]]}, "structures_in_r²SCAN": {"about": "Of the main states. Atoms are given in Å from the guest, with z along the line, and at the core y normal to (0001). The crystal's nearest neighbours are 1.89 Å apart. A Löwdin charge depends on its basis, and suits only a comparison of the two places.", "clean_core": {"period_ang": 6.16, "in_6.16_ang_of_line": {"rings_of_3_4_5_or_7_atoms": {"5": 3}, "atoms_without_their_four_usual_neighbours": {"Si bonded to 3 C and 1 Si": 2}}, "shortest_and_longest_bonds_ang": {"Si–C": [1.83, 1.99], "Si–Si": [2.36, 2.36]}, "least_and_greatest_bond_angle_deg": [91, 124]}, "at_the_core": {"ang_from_the_core's_middle": 2.7, "side": "away from the extra half-plane (stretched)", "clean_site's_Voronoi_volume_percent_over_the_crystal's": 4.3, "clean_site's_neighbours": {"C": 4}, "electron's_potential_energy_at_the_clean_site_over_the_far_atoms'_eV": -0.22, "nearest_atoms": "4 C at 2.02–2.06 Å", "ang_off_its_site": 0.02, "host_atoms_that_moved_over_0.3_bonds": 0, "Lowdin_charge_e": 0.57, "moment_added_to_the_cell_muB": 0.0, "charge_correction_eV": 0.07, "atoms": ["Ga 0.00 0.00 0.00", "C 0.98 -0.71 -1.62", "C 0.17 1.99 0.32", "C 1.00 -0.69 1.63", "C -1.93 -0.63 -0.37", "Si 1.09 2.50 -1.19", "Si -2.81 0.00 1.11", "Si 0.90 -2.54 1.48", "Si 0.06 -0.03 -3.08", "Si 0.07 -0.02 3.08", "Si 2.73 -0.06 -1.46", "Si -1.84 -2.51 -0.25", "Si 0.89 -2.56 -1.61", "C -0.04 -3.17 -0.10", "Si -1.41 2.71 0.92", "Si 2.75 -0.06 1.64", "Si 1.14 2.50 1.85", "C -1.80 -0.58 2.74", "C 0.27 1.85 -2.75"]}, "in_the_perfect_crystal": {"nearest_atoms": "4 C at 2.00 Å", "ang_off_its_site": 0.0, "host_atoms_that_moved_over_0.3_bonds": 0, "Lowdin_charge_e": 0.53, "moment_added_to_the_cell_muB": 0.0, "charge_correction_eV": 0.07, "atoms": ["Ga 0.00 0.00 0.00", "C -0.94 -0.67 1.63", "C -0.94 -0.67 -1.63", "C 1.88 -0.67 0.00", "C 0.00 2.00 0.00", "Si -0.02 -0.01 -3.08", "Si -0.02 -0.01 3.08", "Si 2.68 -0.01 1.53", "Si 2.68 -0.01 -1.53", "Si -2.66 -0.01 -1.55", "Si -2.66 -0.01 1.55", "Si 1.77 2.53 0.00", "Si -0.88 2.53 1.53", "Si -0.88 2.53 -1.53", "Si 1.79 -2.51 0.00", "Si -0.90 -2.51 -1.55", "Si -0.90 -2.52 1.55"]}}, "run_times": ["r²SCAN relaxation of the host alone in the dipole's cell, with a search for lower electronic states, in our DFT code (896 atoms): 552 s on 32 vCPUs (AMD EPYC).", "a search of a defect's sites and shapes, with the learned potential PET-MAD, 2 runs (896 atoms): 181 to 297 s each on 16 vCPUs (AMD EPYC).", "r²SCAN relaxation of the defect in the dipole's cell, with a search for lower electronic states, in our DFT code, 5 runs (896 atoms): 538 to 1,760 s each on 32 vCPUs (AMD EPYC, Intel Xeon).", "relaxations with a learned potential, and not DFT, 7 runs (896 atoms): 7 to 14 s each on one shared H100.", "r²SCAN relaxation of the defect in the dipole's cell, with a search for lower electronic states, in our DFT code, 13 runs (896 atoms): 34 to 94 s each on one H100.", "HSE06 single point of the defect in the dipole's cell, with a search for lower electronic states, in our DFT code, 3 runs (896 atoms): 62 to 67 s each on one H100.", "HSE06 single point of the host alone in the dipole's cell, with a search for lower electronic states, in our DFT code (896 atoms): 57 s on one H200.", "r²SCAN relaxation of carriers that the clean core traps, in the dipole's cell, with a search for lower electronic states, in our DFT code, 2 runs (896 atoms): 548 to 551 s each on 32 vCPUs (AMD EPYC).", "HSE06 single point of carriers that the clean core traps, in the dipole's cell, with a search for lower electronic states, in our DFT code (896 atoms): 56 s on one H200.", "dielectric-dependent r²SCAN hybrid single point of the defect in the dipole's cell, with a search for lower electronic states, in our DFT code (896 atoms): 87 s on one H100.", "dielectric-dependent r²SCAN hybrid single point of the host alone in the dipole's cell, with a search for lower electronic states, in our DFT code (896 atoms): 78 s on one H200.", "r²SCAN relaxation of the host alone in the perfect supercell, with a search for lower electronic states, in our DFT code (896 atoms): 455 s on 32 vCPUs (AMD EPYC).", "r²SCAN relaxation of the defect in the perfect supercell, with a search for lower electronic states, in our DFT code, 2 runs (896 atoms): 1,855 to 2,460 s each on 32 vCPUs (Intel Xeon).", "r²SCAN relaxation of the defect in the perfect supercell, with a search for lower electronic states, in our DFT code, 4 runs (896 atoms): 49 to 70 s each on one H100.", "HSE06 single point of the defect in the perfect supercell, with a search for lower electronic states, in our DFT code, 2 runs (896 atoms): 63 to 111 s each on one H100.", "HSE06 single point of the host alone in the perfect supercell, with a search for lower electronic states, in our DFT code (896 atoms): 61 s on one H200.", "dielectric-dependent r²SCAN hybrid single point of the defect in the perfect supercell, with a search for lower electronic states, in our DFT code (896 atoms): 88 s on one H100.", "dielectric-dependent r²SCAN hybrid single point of the host alone in the perfect supercell, with a search for lower electronic states, in our DFT code (896 atoms): 88 s on one H100."]}